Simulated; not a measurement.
{"formula": "Ba3GaAlGe2", "space_group": "Imm2", "property": "optical response and colour of a metal", "method": {"name": "r²SCAN", "program": "dft", "known_error": "In our tests on 21 metals, its reflectance near 633 nm missed the measured one by 4 percentage points in the median, but by 19 to 28 in copper, TiN and AuAl₂, and in an earlier test by 38 in VN."}, "notes": ["The spectrum is that of independent particles, without local fields or spin–orbit coupling. The free electrons' damping isn't calculated, but taken as 0.1 eV. The transitions between bands are smeared by 0.1 eV, and their lifetimes, which would smooth peaks and dips, are left out.", "A reflectance is a flat surface's at normal incidence, and the colour is that of its mirror reflection in daylight. They and ε are means over polarisations. The film is free-standing and has that mean ε, and the sunlight is AM1.5G. The sphere is far smaller than the wavelength, and a value for a range is a mean over photon energy.", "The lowest plasmon is taken as the first energy at which ε₁ rises through zero with an ε₂ under 2, or under 5 if that zero is sharp. The strongest peak of energy loss can lie far higher."], "values": {"unscreened_plasma_energy_of_free_electrons_eV": 2.06, "least_unscreened_plasma_energy_over_polarisations_eV": 0.64, "polarisation_of_plasmon_and_onset": "along a", "lowest_plasmon_eV": 0.62, "interband_onset_eV": null, "width_of_clear_window_above_plasmon_eV": 0.0, "reflectance_percent": {"450 nm": 45, "550 nm": 42, "633 nm": 43, "650 nm": 43}, "permittivity_at_633_nm": {"ε1": 8.1, "ε2": 15}, "interband_ε2": {"0.5 eV": 5.5, "0.75 eV": 7.7, "1 eV": 11, "1.25 eV": 12, "1.5 eV": 12, "2 eV": 14, "3 eV": 13, "5 eV": 6.1}, "colour_CIELAB": {"L*": 71, "a*": 1, "b*": -3, "C*": 4}, "sunlight_absorbed_by_an_opaque_piece_percent": 58, "daylight_through_a_10_nm_film_percent": 31, "width_of_hyperbolic_range_eV": 0.25, "absorption_of_a_small_sphere_in_water_um2_per_um3": {"400 to 700 nm": 13, "700 to 1350 nm": 4.4}, "mean_interband_ε2_from_800_to_2500_nm": 9.8}, "structure": {"cell": {"a": 4.34, "b": 5.131, "c": 19.885}, "sites": [["Ba", "2a", 0, 0, 0], ["Ba", "2a", 0, 0, 0.3659], ["Ba", "2b", 0, 0.5, 0.6796], ["Ga", "2b", 0, 0.5, 0.1189], ["Al", "2b", 0, 0.5, 0.2452], ["Ge", "2a", 0, 0, 0.5472], ["Ge", "2a", 0, 0, 0.8156]], "relaxed_in": "r²SCAN", "starting_structure": "a calculated one from the Open Quantum Materials Database"}, "ground_state": {"method": "r²SCAN", "program": "dft", "energy_above_hull_meV_per_atom": 0, "magnetic_order": "none"}, "notes_on_the_results": {"notes": ["The free electrons' plasma energy is 2.06 eV (2.9 along a, 2.0 along b and 0.6 along c). The plasmon is given for light polarised along a, where the crystal conducts best. With the transitions between bands, the lowest plasmon lies at 0.62 eV, where that polarisation's ε₁ rises through zero and ε₂, with the free electrons' part, is 4.8. With such a loss a zero counts only if its width is under a fifth of its energy, and this one's width is 0.12 eV, which depends on the assumed damping. By axis, the lowest plasmons are: 0.62 eV along a, none under 8 eV (a zero at 0.60 eV is too damped) along b and none under 8 eV along c.", "Up to 8 eV, the mean ε₂ of the transitions between bands has a local peak of 15 at 2.6 eV. For light polarised along a, the ε₂ of the transitions between bands is already over 1 at 0.3 eV, the lowest energy that is looked at, so no onset is given. It is over 1 at the plasmon, so no clear window, in which it would stay under 1, opens there.", "At 633 nm, by axis, ε is 9.0 + 19i along a, 7.3 + 9.2i along b and 7.8 + 17i along c. Depending on the polarisation, it reflects 48% along a, 35% along b and 46% along c, a contrast of 13 points.", "Between 0.5 and 5 eV, a small sphere of it in water absorbs with its most prominent peak at 0.59 eV, where its cross-section for each volume is 6.9 μm² per μm³ and ε is −2.4 + 5.2i for the polarisation that absorbs most. By 5 eV that cross-section has risen further, to 91. The sphere's plasmon needs ε₁ near −3.5 and a small ε₂.", "From 0.3 eV, the lowest energy that is looked at, to 0.55 eV the crystal is hyperbolic: ε₁ is negative for one polarisation and positive for another, and in both larger in size than ε₂. The loss matters least at 0.34 eV, where ε is −46 + 21i along a, −21 + 18i along b and 26 + 7.0i along c. Its upper end is set by the negative ε₁, and just beyond it ε is −5.2 + 5.9i along a."]}, "run_times": {"this_property": ["r²SCAN single point with independent-particle optics (7 atoms, 320 k-points, 160-point k-mesh for the optics, 113 bands, k·p interpolation between the k-points): 1.8 min on 4 vCPUs (AMD EPYC)."]}}